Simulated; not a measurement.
{"formula": "SrNb0.75Ge0.25O3", "space_group": "Pm-3m", "property": "random alloy", "of": {"alloy": "SrNb1-xGexO3", "x": 0.25}, "method": {"name": "r²SCAN on a special quasirandom cell of 80 atoms, at 0 K and without the entropy of mixing", "program": "The DFT code, and icet 4.0 for the arrangement", "known_error": "We have no test on such alloys, and in our tests on eight alloys of two metals, the mixing energy missed the measured or fitted one by 17 meV per atom on average, and by 48 in Cu–Au."}, "notes": ["In our tests two codes' mixing energies differed by up to 1.3 meV per atom, which here would be 0.03 eV in the interaction parameter.", "In our tests on metals, r²SCAN made strong magnets' moments 14% too large on average, and gave moments to many that have no magnetic order, which can also shift a mixing energy.", "Without a U, r²SCAN's gap in a compound with moments on an open d shell can be several times too narrow, or missing.", "The cell holds only 4 Ge atoms, so it is a rough stand-in for a random alloy.", "The distances are means over each shared site's 6 nearest atoms."], "caution": "Some of these results are doubtful; see the notes after them.", "values": {"mixing_energy_meV_per_atom": 4.4, "interaction_parameter_eV_per_shared_site": 0.119, "formation_energy_eV_per_atom": -2.923, "net_spin_moment_μB_per_atom": 0.02, "mean_sizes_of_spin_moments_in_atomic_spheres_μB": {"Nb": 0.17}, "density_g_per_cm3": 5.78, "volume_Å3_per_atom": 12.84, "volume_above_vegards_law_percent": 1.9, "mean_nearest_neighbour_distances_Å": {"Nb–O": 2.02, "Ge–O": 1.99}}, "structure": {"cell": {"a": 4.004}, "sites": [["Sr", "1a", 0, 0, 0], [{"Nb": 0.75, "Ge": 0.25}, "1b", 0.5, 0.5, 0.5], ["O", "3c", 0, 0.5, 0.5]], "relaxed_in": "r²SCAN", "starting_structure": "one between the relaxed SrNbO3 and SrGeO3, both begun in the structure of SrNbO3, which is a calculated one from the Materials Project"}, "ground_state": {"method": "r²SCAN", "program": "dft", "energy_above_hull_meV_per_atom": 129}, "notes_on_the_results": {"notes": ["The cell has no gap in r²SCAN, so HSE06 wasn't run.", "By a learned potential, SrNbO3 would distort in this structure and gain 7 meV per atom. Its energy and volume leave that out, while the alloy's cell was free to distort, so the mixing energy may be too low, and the departure from Vegard's law may be the distortion's.", "Among measured and predicted phases the hull is of Sr5Nb4O15 (P-3c1), SrGeO3 (P-1) and Ge, and lies 125 meV per atom below the end members in this structure, from which the mixing energy is taken.", "The mixing energy takes the end members on their usual meshes, and would be 5.7 meV per atom with them on the cell's own k-points. In our tests on small cells of metals, the k-points left errors of up to 4 meV per atom in the mixing energy.", "Neither end member was found to have moments, and the cell was started with parallel spins on Nb. Another cell, which was started without spin, gave a mixing energy of 5.8 meV per atom, at x = 0.25. No other start was tried, so a lower state may exist.", "Of its spins, 2 of the 6 on Nb ended against the net moment, and 2 of the 6 on Nb had turned over.", "The structure is the supercell's average, in SrNbO3's symmetry, and the atoms lie up to 0.39 Å from its sites. A learned potential took the relaxation's first steps, and DFT finished it.", "The formation energy is relative to fcc Sr (ferromagnetic in r²SCAN, unlike the real metal; the moments lower that metal by about 8 meV per Sr atom), bcc Nb, diamond Ge and O₂ molecules."]}, "run_times": {"this_property": ["r²SCAN single point, 12 runs: from 3 s (5 atoms, 250 k-points, light settings) to 10 s (10 atoms, 216 k-points, spin-polarised, light settings) on 4 vCPUs (AMD EPYC), summing to 62 s.", "r²SCAN relaxation (5 atoms, 9×9×9 k-mesh, 6 steps): 7 s on 4 vCPUs (AMD EPYC).", "r²SCAN single point with band energies (5 atoms, 686 k-points, bands at 140 k-points): 4 s on 4 vCPUs (AMD EPYC).", "The learned potential PET-MAD, first guess at the structure, which DFT may not use (5 atoms): 13 s on 4 vCPUs (AMD EPYC).", "r²SCAN single point, 4 runs (5 atoms): from 4 s (686 k-points) to 6 s (12×12×12 k-mesh) on 4 vCPUs (AMD EPYC), summing to 21 s.", "r²SCAN single point, 2 runs (80 atoms, 108 k-points): 3.9 min and 9.4 min (spin-polarised) on 16 vCPUs (AMD EPYC).", "r²SCAN relaxation (5 atoms, 500 k-points, 6 steps): 8 s on 4 vCPUs (AMD EPYC).", "r²SCAN relaxation, 2 runs (80 atoms, 60 k-points): 4.7 min (6 steps) and 15 min (spin-polarised, 7 steps) on 16 vCPUs (AMD EPYC).", "r²SCAN single point with band energies, 2 runs (5 atoms, 500 k-points): 5 s (bands at 4 k-points) and 6 s (bands at 85 k-points) on 4 vCPUs (AMD EPYC).", "The learned potential PET-OMat, relaxations of the shaken end members, with the choice of their supercell (80 atoms): 93 s on 4 vCPUs (AMD EPYC).", "icet and the learned potential PET-OMat, search for a special quasirandom structure, and its relaxation to start DFT from (80 atoms): 90 s on 4 vCPUs (AMD EPYC).", "r²SCAN relaxation, unconverged, 2 runs (80 atoms, 60 k-points): 8.0 min (7 steps) and 22 min (spin-polarised, 6 steps) on 16 vCPUs (AMD EPYC).", "Together these used 17 vCPU-hours.", "Its runs, timed or not, include those on its pure end members."]}}